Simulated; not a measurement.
{"step": "SiN* → N* + Si*", "face": "RhAl(110)", "about": "Part of a survey of atoms and small clusters of C, B, Si and P, some with N or O, which a precursor or co-reactant might leave in the thermal atomic layer deposition of RhAl on itself. The slab was cut from the crystal at rev-vdW-DF2's lattice (a = 2.990 Å), and is 6.4 Å thick, with its lowest 50% of atoms held and Al and Rh outermost. In rev-vdW-DF2 it had the lowest surface energy of 8 endings of 5 low-index faces that aren't polar, each in its smallest cell, at chemical potentials midway between those of the film's equilibria with its two neighbouring solids. In rev-vdW-DF2's tests of this slab with Cl, CO and an adatom, a finer k-mesh than the energies' moved an energy of adsorption by up to 0.04 eV (2.3%), a wider cell (where the site was the same) by 0.009 eV (0.5%), and more held layers by 0.06 eV (3.7%), where the percentages are of those energies' mean size.", "method": "Plane-wave PAW DFT in our DFT code. rev-vdW-DF2 made the structures and vibrations, from starts that learned potentials proposed, and r²SCAN+rVV10, optB88-vdW and RPBE are single points on those structures. optB88-vdW is close kin to rev-vdW-DF2, so their agreement shows little, and RPBE has no dispersion, so it binds large fragments too weakly. A star marks what is adsorbed. Each fragment is alone in its cell on a clean face, where a film that grows is crowded and rough. Energies are electronic, with no zero-point energy unless they say so. The slab is Al32Rh32, with its lowest 32 atoms held, in a cell of 1.01 nm² by 22.5 Å, with a dipole correction. Its k-mesh is 2×2 shifted for structures and 3×3 for energies, which are extrapolated from a Gaussian smearing of 0.2 eV. Each energy had a search for lower electronic states. rev-vdW-DF2's also tested for a magnet, and the other methods have spin only where it found one. Wavenumbers are with the slab held still, so by the reduced mass the stretch of a bond to one of its atoms is too low, by up to about half where that atom is much the lighter. Reactants and products are each at their lowest found, and apart, from runs that aren't among those timed here. Atoms count as bonded within 1.22 times the sum of their covalent radii plus 0.1 Å, and hollows of different stacking aren't told apart.", "search": "The learned potential PET-MAD began 18 scans and 40 guesses with the bonds half made, and refined the lowest, which it also tried at 24 other places. Another learned potential climbed from 32 copies of the lowest tops. DFT tried 2 of the lowest paths, and a lower one may exist. Moves between sites and conformers are taken to be faster than the step. One calculator jumped between all these structures, which is the likely cause of any warning on its trajectory's energy.", "known_errors": ["Against 15 barriers of small molecules on Ru, Rh, Ir and NiAl, derived from measurements (three are those of functionals that match molecular beams, one of them RPBE), the mean absolute error was 0.41 eV (46% of the mean size) in rev-vdW-DF2, 0.50 (55%) in r²SCAN+rVV10, 0.35 (39%) in optB88-vdW and 0.16 (18%) in RPBE. On average rev-vdW-DF2 put the 7 from the gas 0.56 eV (77%) too low, the 5 splittings on the surface 0.29 eV (31%) too low and the 3 recombinations 0.28 eV (22%) too high. In rev-vdW-DF2, 29 differences between them of over 0.2 eV (0.87 on average) were 58% off, and 86% had the right sign. So rev-vdW-DF2 missed our pass mark (0.2 eV and 25%, with differences under 50% off and 85% right in sign). RPBE met it. Trends between faces are barely tested. No measured case had a halogen, a precursor or a large ligand, or was on Mo or a silicide.", "No measured case had B, Si, P, a bare cluster or a C–C scission, and the error in an energy of formation grows with each atom.", "A random 162 steps were searched again on PET-MAD alone, about three times as hard and from another seed. In rev-vdW-DF2 its top was over 0.1 eV lower (about 14% of a typical barrier) in 24, and that much higher in 11. Only 10 of the lower ones were converged saddles that lead to the products, and those were at most 0.5 eV lower.", "As a test of the program alone, VASP made r²SCAN+rVV10 single points on the same structures for 1099 steps of smaller fragments without spin. Its barriers differed from our DFT code's by a mean 0.004 eV (0.6% of their mean size), and by at most 0.03."], "outcome": "On the lowest proposed path DFT couldn't converge this step's saddle, so the barrier is only an estimate, which may be too high or too low. The top is no stationary point: DFT relaxed it with its reacting coordinates held where PET-MAD's path was highest, and with springs on any other bond within the adsorbate that was about to part. ", "reaction_energy_eV": {"rev-vdW-DF2": 0.53, "r²SCAN+rVV10": 0.45, "optB88-vdW": 0.54, "RPBE": 0.63, "range": "0.18 eV, 33% of their mean size (0.09 eV without RPBE)", "signs": "agree"}, "in_rev-vdW-DF2": {"apart": {"SiN*": "N to 2 Al and 1 Rh; Si to 1 Al and 2 Rh", "N*": "N to 2 Al and 2 Rh", "Si*": "Si to 2 Al and 2 Rh"}, "at_the_top": {"bonds_to_the_slab_Å": {"N1–Al(s)": [1.83, 1.83], "N1–Rh(s)": [2.23, 2.27], "Si2–Rh(s)": [2.25], "Si2–Al(s)": [2.59, 2.97]}, "bader_charge_e": -1.45, "bader_charges_e": {"N1": -1.73, "Si2": 0.28}, "work_function_eV": {"clean": 5.05, "with_it": 4.98}, "d_band_centre_of_the_bonded_atoms_when_clean_eV": -1.61, "largest_move_of_a_slab_atom_Å": 0.29, "wavenumbers_cm-1": "59i 141 255 301 338 745", "structure_Å": "N1 0.00 0.00 0.67; Si2 -3.96 -0.34 1.87; Al(s) 1.03 1.41 0.12; Al(s) -0.96 -1.45 0.12; Rh(s) -1.68 1.19 -0.17; Rh(s) 1.72 -1.20 -0.20; Al(s) -6.08 -1.22 0.00; Al(s) -4.28 1.34 -0.07; Rh(s) -3.46 -1.26 -0.11"}}, "run_times": ["a search for a fragment's poses with the learned potential PET-MAD (66 atoms): 55 s on 16 vCPUs (Intel Xeon).", "a search for a step's saddles with the learned potential PET-MAD (66 atoms): 623 s on 16 vCPUs (Intel Xeon).", "rev-vdW-DF2 search for a saddle and its ends in our DFT code, with the learned potential PET-MAD choosing the steps, 2 runs (66 atoms): 476 to 1,080 s each on 16 vCPUs (AMD EPYC, Intel Xeon).", "rev-vdW-DF2 relaxation of a slab in our DFT code (64 atoms): 21 s on 16 vCPUs (AMD EPYC).", "rev-vdW-DF2 single point on a slab in our DFT code, with a search for lower electronic states, 3 runs (64 to 66 atoms): 12 to 476 s each on 16 vCPUs (AMD EPYC, Intel Xeon).", "r²SCAN+rVV10 single point on a slab in our DFT code, with a search for lower electronic states, 2 runs (64 to 66 atoms): 55 to 119 s each on 16 vCPUs (AMD EPYC, Intel Xeon).", "optB88-vdW single point on a slab in our DFT code, with a search for lower electronic states, 2 runs (64 to 66 atoms): 19 to 36 s each on 16 vCPUs (AMD EPYC, Intel Xeon).", "RPBE single point on a slab in our DFT code, with a search for lower electronic states, 2 runs (64 to 66 atoms): 16 to 33 s each on 16 vCPUs (AMD EPYC, Intel Xeon).", "searches for saddles and their ends with a learned potential, and not DFT (66 atoms): 7 s on one shared H100.", "rev-vdW-DF2 force constants of an adsorbate by finite differences in our DFT code (66 atoms): 159 s on 16 vCPUs (Intel Xeon)."]}